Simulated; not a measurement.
{"material": "amorphous SiO₂/largely crystalline HfO₂ with an oxide layer of 50% Dy and 50% La, at 3.6×10¹⁴ cations/cm²", "family": "thinner and thicker dipole layers between amorphous silica and largely crystalline hafnia", "design": {"dopant": "La", "codopant": "Dy", "share": 50, "cations": 4}, "added_cations_1e14_per_cm2": {"Dy": 1.81, "La": 1.81}, "method": "Learned potentials made this structure. NEP89 quenched the two films, and PET-MAD relaxed them, and then, with every mass set to 25 u, melted the middle of the stack at 5000 K, held it at 3200 K for 4.5 ps, cooled it to 1400 K in 9 ps and then to 100 K, and relaxed it. r²SCAN in our DFT code at 500 eV (PAW, Γ point, dipole correction) then relaxed it for up to 12 steps, towards 0.12 eV/Å. Atoms tagged 0 stayed where the potentials put them, and those tagged 2 moved as one body. The undoped stacks' and crystalline oxides' values were calculated beforehand in our DFT code, with the same PAW files. A threshold shift is the vacuum step of a blank, which is the same stack with a layer of HfO₂, less this stack's. The learned potential is poor for open 4f shells, so it melted Y in place of Dy, and only the DFT relaxation tells the two apart. There Dy is trivalent, with its 4f electrons held in the core, so their levels are left out of the gap. The blank's layer has as many cations as this one. What HSE06 adds to the blank is taken from a blank with eight. No cell was tested for whether bonds still join the silica to the hafnia.", "check_against_measurements": "At this dose the method failed its check. With La, Al and Y, mean shifts from the blank were 0.165 V off, where predicting no shift gives 0.166, though the three came out in the measured order. From the stack with no layer, which wasn't the check's zero, they were 0.05 V off. The measured values were interpolated or scaled from other doses, and the other elements and quantities are unchecked at this one. Measured with Dy alone, in other stacks: about −0.25 V from a 1 nm cap, of which an unknown share reached the interface (Van Elshocht et al., Journal of Vacuum Science and Technology B 27, 209, 2009). Measured with La alone, in other stacks: −55 mV for each 10¹⁴/cm² (Suarez-Segovia et al., IEEE Electron Device Letters), and −0.35 V from a cap of unknown dose (Sato et al., VLSI Symposium 2008).", "limits": "There is no silicon channel, gate metal or fixed charge, and the layer was put at the interface by hand. The potentials have no explicit long-range electrostatics. PET-MAD's energies favour large dipoles more than r²SCAN's do, so it probably exaggerates differences between layers. The slab's free faces can set its gap. The melt's height is fixed by an assumed volume for each oxide, which the added thickness mostly repeats.", "note": "This is one small glass. Its step scatters from glass to glass by 0.6 to 1.2 V, depending on the layer, so only the mean of many is a prediction. A state's shares are as our DFT code divides it among the atoms, and another division would give other shares.", "caution": "Some of these results are doubtful; see the notes after them.", "zero_of_the_shifts": "The blank only adds HfO₂ to HfO₂, which should shift nothing, yet its vacuum step lies 0.21 ± 0.05 V from that of the stack with no layer, for an unknown cause. So the zero of these shifts is unsure by about that much, and those from the blank were mostly more negative than the measured ones.", "threshold_shift_of_all_cells_V": {"mean": -0.312, "standard_error": 0.072, "cells": 128, "mean_from_the_stack_with_no_layer": -0.099}, "r2SCAN": {"vacuum_step_hafnia_less_silica_eV": -1.114, "slab_gap_eV": 3.962, "highest_filled_state_shares": {"Si": 0.0, "O": 0.95, "Hf": 0.05, "Dy": 0.0, "La": 0.0}, "lowest_empty_state_shares": {"Si": 0.0, "O": 0.06, "Hf": 0.03, "Dy": 0.0, "La": 0.91}, "threshold_shift_V": -0.487, "largest_force_left_eV_per_angstrom": 0.099, "dopants": {"Dy": {"effective_coordination_number": 4.7, "oxygen_bond_angstrom": 2.204, "share_of_its_oxygens_on_Si": 0.67, "share_of_its_oxygens_on_Hf": 0.56}, "La": {"effective_coordination_number": 4.32, "oxygen_bond_angstrom": 2.391, "share_of_its_oxygens_on_Si": 0.3, "share_of_its_oxygens_on_Hf": 1.0}}, "Si_O_Si_bridges": 42, "oxygens_on_one_Si": 12, "O_O_bonds": 0}, "structure_from_the_learned_potentials": {"cell_angstrom": [10.5, 10.5, 28.0], "elements": "Si Si O O Si O O Si O Si Si Si O O O O Si Si O O O O Si O O O O O Si O Si O O O O O Si O Si O Si O O O O O O O O O Si O Si Si Si Si O Si O O O O O Si Si O O O O O O Si O O O O O O Hf O O O O O Hf O O Hf O Hf O O Hf O O O Hf Hf O Hf Hf O O Hf O O O O Hf Hf O Hf Hf Hf O O O O Hf O O O O O O O Hf O Hf Hf O O Hf O O O O Hf Hf Hf O Hf O O Dy La O O O Dy O La O O", "tags": "1001111011100101110100101010010110101001110001111110100011100001001110101122122121122222211111211212222112122221212111122211111121222121212111221111111111", "positions_angstrom": [[8.39, 6.78, 14.009], [10.06, 7.42, 6.386], [2.42, 7.739, 7.524], [3.325, 7.851, 9.799], [8.539, 1.572, 11.922], [0.656, 3.521, 9.466], [6.75, 3.608, 10.535], [6.4, 3.985, 6.932], [5.347, 9.978, 10.423], [0.77, 0.525, 12.367], [4.51, 3.78, 15.251], [7.18, 6.887, 6.08], [9.618, 8.591, 7.438], [3.191, 9.282, 11.788], [2.889, 2.609, 8.449], [1.068, 9.108, 9.984], [10.334, 3.918, 10.777], [7.616, 4.734, 9.698], [6.654, 5.325, 5.99], [9.799, 7.621, 13.771], [2.307, 5.9, 5.729], [6.117, 7.909, 5.349], [5.282, 3.923, 11.212], [0.992, 3.598, 6.923], [4.24, 4.342, 10.036], [8.722, 7.001, 5.52], [9.155, 4.928, 10.222], [6.251, 1.048, 8.496], [8.091, 9.01, 7.803], [4.613, 2.773, 12.078], [3.432, 8.661, 8.375], [1.308, 1.687, 13.379], [0.911, 4.231, 11.963], [0.709, 1.144, 8.37], [1.194, 4.085, 14.948], [4.889, 4.062, 7.502], [0.816, 8.043, 13.446], [2.571, 5.163, 8.203], [4.986, 8.916, 5.974], [6.89, 6.152, 10.102], [1.505, 0.087, 9.376], [9.643, 0.441, 12.27], [0.806, 8.001, 5.482], [0.138, 6.085, 7.147], [6.625, 2.439, 6.351], [5.267, 9.847, 13.157], [7.342, 0.941, 11.023], [7.66, 6.862, 12.549], [7.791, 2.142, 13.23], [9.421, 2.666, 11.196], [6.409, 6.506, 11.625], [2.778, 10.134, 8.367], [2.202, 8.328, 10.9], [1.266, 2.675, 8.257], [3.678, 4.028, 8.569], [6.469, 0.862, 6.872], [5.573, 5.216, 12.171], [4.82, 9.215, 11.77], [8.69, 5.253, 14.383], [7.447, 4.266, 8.132], [7.717, 10.283, 6.815], [4.834, 8.659, 7.58], [3.55, 8.438, 5.288], [6.681, 0.138, 9.786], [1.484, 5.181, 6.977], [7.299, 7.582, 7.565], [1.472, 0.83, 10.885], [7.766, 9.521, 9.303], [7.364, 7.527, 15.082], [5.354, 0.035, 5.947], [5.318, 7.684, 11.718], [2.321, 7.546, 5.91], [10.243, 0.901, 18.353], [6.114, 4.106, 15.28], [3.65, 4.35, 22.661], [6.095, 7.844, 22.709], [4.857, 1.118, 18.161], [6.415, 6.092, 20.897], [7.532, 0.845, 21.177], [1.777, 7.653, 14.706], [3.694, 6.089, 20.701], [7.846, 7.8, 18.939], [2.647, 9.407, 16.891], [8.949, 9.592, 20.7], [7.532, 4.344, 21.183], [8.903, 7.845, 22.658], [3.649, 0.845, 22.652], [2.283, 7.842, 21.179], [6.09, 0.84, 22.702], [2.145, 3.522, 13.423], [3.702, 4.941, 14.4], [7.387, 2.694, 17.26], [6.59, 0.604, 17.255], [10.275, 4.234, 18.676], [8.896, 0.847, 22.653], [4.328, 3.794, 16.875], [0.986, 4.292, 16.949], [10.197, 6.092, 22.286], [3.851, 2.459, 14.578], [2.283, 4.344, 21.183], [4.948, 9.59, 22.28], [6.414, 2.595, 20.895], [1.169, 9.593, 20.899], [3.754, 5.924, 18.584], [9.918, 2.881, 16.528], [6.094, 4.34, 22.712], [7.814, 5.881, 17.157], [8.942, 2.598, 20.701], [4.946, 6.091, 22.288], [2.28, 0.844, 21.181], [3.693, 2.6, 20.702], [9.239, 6.033, 18.616], [7.535, 7.842, 21.182], [3.567, 2.66, 18.554], [1.164, 6.092, 20.892], [7.968, 9.6, 17.023], [0.038, 6.154, 16.988], [7.78, 4.368, 19.115], [9.059, 2.574, 18.511], [8.901, 4.35, 22.658], [3.696, 9.59, 20.696], [1.163, 2.593, 20.891], [2.561, 0.827, 19.092], [10.459, 7.832, 18.912], [5.045, 4.356, 19.07], [2.078, 2.569, 17.2], [9.311, 9.6, 18.547], [5.281, 6.448, 17.245], [10.196, 9.592, 22.288], [1.238, 7.793, 17.312], [0.845, 7.84, 22.708], [0.839, 0.844, 22.71], [4.945, 2.593, 22.287], [7.779, 0.8, 19.033], [0.844, 4.34, 22.709], [2.417, 4.439, 18.973], [3.652, 7.843, 22.651], [3.746, 9.777, 18.502], [10.194, 2.593, 22.285], [6.958, 7.792, 17.033], [0.011, 9.284, 16.82], [6.362, 4.478, 17.562], [6.419, 9.591, 20.889], [8.942, 6.095, 20.7], [8.204, 3.334, 15.052], [3.896, 7.094, 15.093], [5.457, 9.199, 17.469], [1.008, 9.661, 13.241], [2.797, 7.825, 18.962], [5.611, 1.388, 13.501], [6.476, 1.14, 15.426], [1.015, 0.773, 16.286], [2.614, 6.166, 16.88], [1.429, 7.416, 12.011]]}, "structure_after_r2SCAN": {"cell_angstrom": [10.5, 10.5, 28.0], "elements": "Si Si O O Si O O Si O Si Si Si O O O O Si Si O O O O Si O O O O O Si O Si O O O O O Si O Si O Si O O O O O O O O O Si O Si Si Si Si O Si O O O O O Si Si O O O O O O Si O O O O O O Hf O O O O O Hf O O Hf O Hf O O Hf O O O Hf Hf O Hf Hf O O Hf O O O O Hf Hf O Hf Hf Hf O O O O Hf O O O O O O O Hf O Hf Hf O O Hf O O O O Hf Hf Hf O Hf O O Dy La O O O Dy O La O O", "tags": "1001111011100101110100101010010110101001110001111110100011100001001110101122122121122222211111211212222112122221212111122211111121222121212111221111111111", "positions_angstrom": [[8.366, 6.89, 13.789], [10.06, 7.42, 6.386], [2.42, 7.739, 7.524], [3.301, 7.841, 9.787], [8.56, 1.58, 11.795], [0.652, 3.595, 9.397], [6.716, 3.609, 10.5], [6.4, 3.985, 6.932], [5.316, 9.939, 10.364], [0.797, 0.566, 12.308], [4.566, 3.827, 15.025], [7.18, 6.887, 6.08], [9.618, 8.591, 7.438], [3.164, 9.306, 11.745], [2.889, 2.609, 8.449], [1.045, 9.138, 9.977], [10.282, 3.922, 10.691], [7.577, 4.748, 9.68], [6.654, 5.325, 5.99], [9.758, 7.757, 13.638], [2.307, 5.9, 5.729], [6.117, 7.909, 5.349], [5.265, 3.974, 11.173], [0.992, 3.598, 6.923], [4.221, 4.424, 10.018], [8.722, 7.001, 5.52], [9.103, 4.968, 10.22], [6.251, 1.048, 8.496], [8.091, 9.01, 7.803], [4.542, 2.83, 11.998], [3.432, 8.661, 8.375], [1.322, 1.719, 13.328], [0.841, 4.201, 11.884], [0.709, 1.144, 8.37], [1.277, 4.17, 14.742], [4.889, 4.062, 7.502], [0.797, 8.102, 13.384], [2.571, 5.163, 8.203], [4.986, 8.916, 5.974], [6.8, 6.159, 9.998], [1.517, 0.1, 9.364], [9.676, 0.473, 12.17], [0.806, 8.001, 5.482], [0.138, 6.085, 7.147], [6.625, 2.439, 6.351], [5.247, 9.872, 13.103], [7.281, 0.902, 11.038], [7.678, 7.012, 12.312], [7.873, 2.247, 13.076], [9.388, 2.596, 10.902], [6.377, 6.554, 11.524], [2.778, 10.134, 8.367], [2.181, 8.339, 10.87], [1.266, 2.675, 8.257], [3.678, 4.028, 8.569], [6.469, 0.862, 6.872], [5.627, 5.246, 12.132], [4.787, 9.222, 11.733], [8.698, 5.366, 14.109], [7.447, 4.266, 8.132], [7.717, 10.283, 6.815], [4.834, 8.659, 7.58], [3.55, 8.438, 5.288], [6.659, 0.113, 9.77], [1.484, 5.181, 6.977], [7.299, 7.582, 7.565], [1.532, 0.868, 10.847], [7.768, 9.517, 9.302], [7.296, 7.605, 14.82], [5.354, 0.035, 5.947], [5.226, 7.668, 11.714], [2.321, 7.546, 5.91], [10.303, 1.006, 18.079], [6.162, 4.161, 15.03], [3.726, 4.456, 22.369], [6.172, 7.95, 22.416], [4.907, 1.22, 17.857], [6.492, 6.198, 20.604], [7.608, 0.951, 20.884], [1.726, 7.702, 14.654], [3.771, 6.195, 20.408], [7.9, 7.894, 18.668], [2.74, 9.503, 16.58], [9.025, 9.698, 20.408], [7.609, 4.45, 20.89], [8.979, 7.951, 22.365], [3.725, 0.951, 22.36], [2.36, 7.948, 20.886], [6.167, 0.946, 22.409], [2.209, 3.56, 13.249], [3.743, 4.961, 14.148], [7.452, 2.799, 17.001], [6.658, 0.689, 17.023], [10.35, 4.351, 18.43], [8.973, 0.953, 22.361], [4.38, 3.924, 16.642], [1.093, 4.423, 16.75], [10.273, 6.198, 21.993], [3.916, 2.465, 14.441], [2.36, 4.45, 20.89], [5.025, 9.696, 21.988], [6.49, 2.701, 20.602], [1.245, 9.699, 20.606], [3.823, 6.017, 18.305], [9.993, 3.009, 16.286], [6.171, 4.446, 22.42], [7.868, 5.99, 16.873], [9.019, 2.704, 20.408], [5.022, 6.197, 21.996], [2.357, 0.95, 20.889], [3.77, 2.706, 20.41], [9.305, 6.147, 18.329], [7.612, 7.948, 20.89], [3.638, 2.746, 18.283], [1.241, 6.198, 20.599], [8.034, 9.675, 16.74], [0.091, 6.247, 16.706], [7.853, 4.483, 18.829], [9.138, 2.684, 18.23], [8.977, 4.456, 22.366], [3.773, 9.696, 20.404], [1.24, 2.699, 20.599], [2.622, 0.923, 18.799], [10.515, 7.941, 18.596], [5.126, 4.477, 18.812], [2.151, 2.673, 16.941], [9.393, 9.702, 18.251], [5.32, 6.563, 16.952], [10.272, 9.698, 21.995], [1.302, 7.897, 16.977], [0.922, 7.946, 22.416], [0.916, 0.95, 22.418], [5.022, 2.699, 21.995], [7.851, 0.904, 18.75], [0.92, 4.446, 22.416], [2.483, 4.539, 18.693], [3.729, 7.949, 22.358], [3.796, 9.874, 18.212], [10.271, 2.699, 21.993], [6.994, 7.897, 16.787], [0.087, 9.41, 16.524], [6.431, 4.578, 17.298], [6.496, 9.697, 20.596], [9.019, 6.201, 20.408], [8.285, 3.455, 14.846], [3.961, 7.148, 14.834], [5.53, 9.305, 17.248], [1.035, 9.709, 13.18], [2.858, 7.926, 18.659], [5.69, 1.427, 13.323], [6.571, 1.218, 15.2], [1.112, 0.893, 15.996], [2.667, 6.212, 16.613], [1.428, 7.421, 11.983]]}, "notes_on_the_results": {"known_limit": "Where our DFT code holds a lanthanide's 4f shell in the core, it uses pslibrary's PAW files with an added f projector. That projector was set by agreement with VASP, so a repeat in VASP isn't wholly independent. "}, "run_times": ["melt and quench of 2 cells with the learned potential PET-MAD, 64 runs (154 atoms): 1,974 to 5,751 s each on 4 vCPUs (AMD EPYC, Intel Xeon).", "r²SCAN relaxation in our DFT code, 128 runs (154 atoms): 101 to 719 s each on 16 vCPUs (AMD EPYC, Intel Xeon).", "HSE06 single point in our DFT code, 4 runs (154 atoms): 476 to 935 s each on 16 vCPUs (AMD EPYC, Intel Xeon)."]}